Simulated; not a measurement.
{"formula": "Cs3PrPm2S6", "space_group": "C2/m", "property": "refractive index and optical absorption", "method": {"name": "r²SCAN+rVV10 by independent particles, moved to HSE06's gap, without excitons, local fields, phonons or spin–orbit coupling", "program": "our DFT code", "known_error": "We have no test with 4f electrons held in the core, and in our tests on 54 other crystals with direct gaps over 1.2 eV, it missed the refractive index measured below the gap by 3% on average."}, "notes": ["The 4f electrons of Pr and Pm are held in the core, so every transition from or to them is missing, and the real crystal can absorb light below these onsets.", "The onsets share the error of HSE06's gap. In our tests on six semiconductors with 4f electrons in the core, HSE06's gap was narrower than the measured one, mostly an edge of absorption, by 0.35 eV on average and by up to 0.6.", "Coordinates of k are in the reciprocal axes of the conventional cell.", "The remaining notes are on the crystal's structure and ground state.", "Pr and Pm are calculated as trivalent, with their 4f electrons held in the core, so those moments and levels are left out. Their PAW files are pslibrary's, regenerated with an added f projector that was set by agreement with VASP.", "The gap in r²SCAN+rVV10 is usually too narrow, but the 4f levels that are left out, above all Pr's and Tb's, can really lie inside a wide gap, and make the real one narrower still."], "structure": {"cell": {"a": 7.27, "b": 12.591, "c": 8.414, "beta": 106.75}, "sites": [["Cs", "2a", 0, 0, 0], ["Cs", "4g", 0, 0.334, 0], ["Pr", "2d", 0, 0.5, 0.5], ["Pm", "4h", 0, 0.1667, 0.5], ["S", "4i", 0.2256, 0, 0.6882], ["S", "8j", 0.2314, 0.3314, 0.6884]], "relaxed_in": "r²SCAN+rVV10", "starting_structure": "a calculated one from the Alexandria database"}, "values": {"refractive_index_at_long_wavelengths": 2.18, "electronic_permittivity": 4.75, "refractive_index_at_589_nm": 2.29, "refractive_index_at_589_nm_by_polarisation": {"perpendicular to the ab plane": 2.22, "along a": 2.32, "along b": 2.32}, "birefringence_at_long_wavelengths": 0.076, "birefringence_at_589_nm": 0.097, "abbe_number": 13, "onset_of_direct_absorption_at_1_per_μm_eV": 3.4, "onset_above_band_gap_eV": 0.4, "onset_of_direct_absorption_at_10_per_μm_eV": 3.56, "direct_absorption_at_589_nm_per_μm": 0, "efficiency_of_an_ideal_solar_cell_0.5_μm_thick_by_direct_absorption_percent": 1.5}, "ground_state": {"method": "r²SCAN+rVV10", "program": "our DFT code", "energy_above_hull_meV_per_atom": 3, "magnetic_order_without_4f_moments": "none"}, "notes_on_the_results": {"notes": ["Every transition is moved up by 0.62 eV, which makes the least direct gap 3.26 eV, as in HSE06. The band gap in HSE06 is 3.00 eV, and without phonons nothing is absorbed between the two.", "The transition across r²SCAN+rVV10's least direct gap, at a point near k = (0.5, 0.39, −0.5), is forbidden or nearly so: its Kane energy 2|p|²/m is under 0.01 eV. The first transition at that point whose mean Kane energy is 1 eV or more lies 0.20 eV higher.", "The polarisations' onsets lie close together: their spread, from where one reaches 1 per μm to where all do, is 0.03 eV.", "Up to 10 eV, the mean ε₂, smoothed by 0.1 eV, has peaks of 5.3 at 4.4 eV and 9.1 at 7.5 eV.", "Sunlight (AM1.5G) offers 1.9 mA/cm² above the band gap of 3.00 eV, of which a film 500 nm thick on a mirror, with no reflection at its front, absorbs 0.6 by direct transitions. With only the radiative loss of a perfect absorber with that gap, a film's efficiency would be 1.5%."]}, "run_times": {"this_property": ["Our DFT code, HSE06 single point with band energies (12 atoms, 30 k-points, bands at 7 k-points): 4.4 min on 16 vCPUs (Intel Xeon).", "Our DFT code, r²SCAN+rVV10 single point with independent-particle optics (12 atoms, 48 k-points, 128 bands, k·p interpolation between the k-points): 94 s on 4 vCPUs (Intel Xeon).", "Our DFT code, r²SCAN+rVV10 single point with independent-particle optics (12 atoms, 48 k-points, 1 k-point for the optics, 43 empty bands): 49 s on 4 vCPUs (Intel Xeon).", "Together these used 80 vCPU-minutes."]}}